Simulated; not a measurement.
{"formula": "ZnIn2Te4", "space_group": "P-42m", "property": "electronic permittivity and Born charges", "method": {"name": "HSE06 perturbation theory, with the ions held, on the structure from r²SCAN+rVV10", "program": "dft", "known_error": "In our tests of HSE06 on 19 crystals without moments, the electronic permittivity was typically 2% from the measured one, and at worst 35% too low."}, "notes": ["The indices and the reflectance, at normal incidence, hold well below the gap and above the vibrations, and the polarisability is by Clausius and Mossotti's relation. A single permittivity is a mean over directions, and the single index and the reflectance follow from the mean electronic permittivity. The principal indices are listed lowest first, and the birefringence is their spread.", "Tensors have x along a and y in the plane of a and b, and a Born tensor is that of the atom at its site's listed position, with a row for each direction of the field.", "The structure's stability wasn't tested in HSE06.", "The values leave out spin–orbit coupling.", "The remaining notes are on the crystal's structure and ground state.", "Without spin–orbit coupling, a narrow gap in r²SCAN+rVV10 of a compound of Sb, Te, Hg or Tl can be too wide as well as too narrow.", "With spin–orbit coupling a gap in r²SCAN+rVV10 is usually too narrow, so it needn't be nearer the real one than the gap without."], "caution": "Some of these results are doubtful; see the notes after them.", "values": {"electronic_permittivity": 8.35, "refractive_index": 2.89, "principal_refractive_indices": [2.886, 2.886, 2.895], "birefringence": 0.009, "reflectance_below_the_gap": 0.236, "electronic_polarisability_Å3_per_formula_unit": 39.7, "electronic_permittivity_tensor": [[8.33, 0, 0], [0, 8.33, 0], [0, 0, 8.38]], "born_charges_e": [{"site": "Zn", "mean": 2.05, "tensor": [[1.94, 0, 0], [0, 1.94, 0], [0, 0, 2.25]]}, {"site": "In", "mean": 2.81, "tensor": [[3.08, 0, 0], [0, 2.7, 0], [0, 0, 2.64]]}, {"site": "Te", "mean": -1.92, "tensor": [[-1.93, 0.62, -0.36], [0.62, -1.93, -0.36], [-0.47, -0.47, -1.88]]}]}, "structure": {"cell": {"a": 6.19, "c": 6.115}, "sites": [["Zn", "1a", 0, 0, 0], ["In", "2f", 0.5, 0, 0.5], ["Te", "4n", 0.2647, 0.2647, 0.2139]], "relaxed_in": "r²SCAN+rVV10", "starting_structure": "a calculated one from the Alexandria database"}, "ground_state": {"method": "r²SCAN+rVV10", "program": "dft", "energy_above_hull_meV_per_atom": 0, "magnetic_order": "none"}, "notes_on_the_results": {"notes": ["Those differ slightly, which adds to the error of any difference between the runs, and can by itself fail a check.", "The field's first k-mesh was too coarse, so HSE06's response is from a finer one.", "Where the gap without exact exchange is narrow or closed, as it is here, HSE06's electronic permittivity can be far off."]}, "run_times": {"this_property": ["HSE06 single point (7 atoms, 36 k-points): 7 s on 16 vCPUs (AMD EPYC).", "HSE06 DFPT permittivity and Born charges with their ground state (7 atoms, 36 k-points): 10 min on 16 vCPUs (Intel Xeon).", "r²SCAN DFPT permittivity and Born charges with their ground state (7 atoms, 36 k-points): 4.0 min on 4 vCPUs (Intel Xeon).", "r²SCAN DFPT permittivity and Born charges with their ground state (7 atoms, 5×5×5 k-mesh, 7×7×7 k-mesh for the density and further k-points of its own for the field's response): 21 s on 16 vCPUs (AMD EPYC).", "HSE06 DFPT permittivity and Born charges with their ground state (7 atoms, 128 k-points, further k-points of its own for the field's response): 4.0 min on 32 vCPUs (Intel Xeon).", "Together these used 5.3 vCPU-hours."]}}